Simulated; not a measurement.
{"material": "amorphous SiO₂/largely crystalline HfO₂ with an oxide layer of 75% Eu and 25% Rb", "family": "dipole layers between amorphous silica and largely crystalline hafnia", "design": {"dopant": "Rb", "codopant": "Eu", "share": 75}, "added_cations_1e14_per_cm2": {"Eu": 5.44, "Rb": 1.81}, "method": "Learned potentials made this structure. NEP89 quenched the two films, and PET-MAD relaxed them, and then, with every mass set to 25 u, melted the middle of the stack at 5000 K, held it at 3200 K for 4.5 ps, cooled it to 1400 K in 9 ps and then to 100 K, and relaxed it. r²SCAN in VASP at 420 eV (PAW, Γ point, dipole correction) then relaxed it for up to 12 steps, towards 0.12 eV/Å. Atoms tagged 0 stayed where the potentials put them, and those tagged 2 moved as one body. A threshold shift is the vacuum step of a blank, which is the same stack with a layer of HfO₂, less this stack's. The learned potential is poor for open 4f shells, so it melted Y in place of Eu, and only the DFT relaxation tells the two apart. There Eu is trivalent, with its 4f electrons held in the core, so their levels are left out of the gap. Our DFT code has no PAW file of Eu, Gd or Yb with 4f in the core, so VASP calculated these cells. The undoped ones are our DFT code's.", "check_against_measurements": "This method missed its check: for six elements, differences between mean shifts were 0.32 V off, where 0.25 was allowed and predicting no change gives 0.44. That supports a large change's direction, and not its size. The other quantities are unchecked. No measured shift was compared for Eu. No measured shift was compared for Rb.", "limits": "There is no silicon channel, gate metal or fixed charge, and the layer was put at the interface by hand. The potentials have no explicit long-range electrostatics. PET-MAD's energies favour large dipoles more than r²SCAN's do, so it probably exaggerates differences between layers. The slab's free faces can set its gap. The melt's height is fixed by an assumed volume for each oxide, which the added thickness mostly repeats.", "note": "This is one small glass. Its step scatters from glass to glass by 0.6 to 1.2 V, depending on the layer, so only the mean of many is a prediction. A state's shares are of its weight inside VASP's PAW spheres, and another division would give other shares.", "zero_of_the_shifts": "The blank only adds HfO₂ to HfO₂, which should shift nothing, yet its vacuum step lies 0.26 ± 0.05 V from that of the stack with no layer, for an unknown cause. So the zero of these shifts is unsure by about that much, and those from the blank were mostly more negative than the measured ones.", "threshold_shift_of_all_cells_V": {"mean": -0.809, "standard_error": 0.083, "cells": 127, "mean_from_the_stack_with_no_layer": -0.547}, "r2SCAN": {"vacuum_step_hafnia_less_silica_eV": 0.297, "slab_gap_eV": 3.108, "highest_filled_state_shares": {"Si": 0.0, "O": 0.91, "Hf": 0.02, "Eu": 0.06, "Rb": 0.0}, "lowest_empty_state_shares": {"Si": 0.34, "O": 0.45, "Hf": 0.0, "Eu": 0.19, "Rb": 0.02}, "threshold_shift_V": -2.129, "largest_force_left_eV_per_angstrom": 0.162, "dopants": {"Eu": {"effective_coordination_number": 5.19, "oxygen_bond_angstrom": 2.327, "share_of_its_oxygens_on_Si": 0.5, "share_of_its_oxygens_on_Hf": 0.5}, "Rb": {"effective_coordination_number": 7.88, "oxygen_bond_angstrom": 3.118, "share_of_its_oxygens_on_Si": 0.94, "share_of_its_oxygens_on_Hf": 0.17}}, "Si_O_Si_bridges": 41, "oxygens_on_one_Si": 14, "O_O_bonds": 0}, "structure_from_the_learned_potentials": {"cell_angstrom": [10.5, 10.5, 29.0], "elements": "Si O O O O Si O Si O O O O O O O O Si O O O O Si Si O Si Si Si Si O O O O O O O O O Si O O O Si Si O O O Si O Si Si Si Si O O Si O O O O O O O Si Si O O Si Si O Si O O Hf O O O Hf O O Hf O Hf Hf Hf O O O Hf Hf Hf O O O O O O O O O O O Hf O Hf Hf O O O Hf Hf O Hf O Hf O O O O O Hf Hf O O O O O Hf O O O O Hf Hf O Hf O O O O O O O Hf Hf Eu O O Eu O O O O O Eu Rb O Eu Eu Eu O O Rb", "tags": "111110011001101000000000011101110111111111001001100110110110101100000001212111111121211212121212122122221121111111212222212221112212211122221222111111111111111111", "positions_angstrom": [[1.599, 9.03, 10.963], [6.537, 4.553, 11.515], [8.276, 10.288, 13.208], [1.681, 9.961, 12.317], [4.309, 0.393, 10.197], [8.188, 0.898, 6.658], [1.486, 5.811, 5.009], [5.06, 0.842, 11.607], [0.421, 5.774, 12.096], [5.612, 6.841, 7.006], [10.018, 4.666, 8.269], [8.593, 3.643, 10.164], [0.949, 0.607, 19.063], [2.063, 1.444, 7.629], [8.486, 9.552, 10.44], [3.98, 1.221, 5.681], [5.26, 0.381, 6.251], [0.76, 6.857, 7.325], [5.217, 0.581, 7.852], [10.128, 4.132, 5.762], [8.543, 2.496, 6.985], [6.962, 6.324, 7.804], [1.515, 7.2, 5.919], [6.756, 0.891, 5.846], [4.861, 9.972, 8.96], [1.395, 4.905, 11.141], [9.84, 2.594, 10.42], [8.192, 0.185, 11.65], [9.312, 0.175, 5.684], [2.857, 4.922, 11.763], [8.643, 6.249, 10.932], [9.852, 3.28, 15.665], [3.102, 7.544, 6.132], [3.116, 8.462, 14.037], [4.938, 2.456, 11.882], [4.308, 0.024, 12.781], [6.182, 9.249, 9.5], [1.503, 0.447, 15.86], [1.509, 10.193, 9.761], [10.412, 1.766, 9.105], [6.748, 5.474, 9.193], [5.888, 3.58, 12.686], [1.259, 4.335, 5.723], [4.125, 8.691, 8.267], [1.54, 5.546, 9.62], [7.865, 5.227, 6.939], [2.407, 1.551, 5.999], [0.224, 8.114, 10.996], [9.856, 6.989, 11.838], [0.943, 5.465, 8.146], [9.067, 4.085, 7.018], [7.716, 9.189, 9.032], [6.639, 0.631, 11.406], [0.387, 9.993, 7.548], [2.888, 9.955, 13.396], [2.436, 0.564, 14.51], [1.448, 0.438, 5.303], [9.227, 1.449, 11.399], [4.976, 4.563, 13.617], [7.754, 7.709, 8.237], [10.472, 10.484, 15.601], [8.077, 10.421, 8.003], [7.708, 4.995, 10.483], [10.033, 4.386, 16.803], [0.643, 8.482, 5.366], [5.111, 9.277, 5.927], [0.287, 9.986, 5.925], [4.492, 8.036, 6.81], [2.027, 2.975, 5.265], [0.948, 0.635, 8.55], [1.867, 4.512, 7.226], [0.641, 3.418, 10.998], [8.395, 9.671, 22.452], [6.242, 4.48, 18.042], [4.514, 9.664, 23.938], [6.059, 0.987, 18.167], [9.734, 1.076, 19.878], [3.345, 4.269, 18.384], [5.95, 9.651, 19.916], [2.208, 5.975, 18.453], [8.223, 7.933, 18.268], [4.783, 8.02, 19.876], [0.56, 0.909, 23.549], [2.221, 9.667, 18.666], [7.28, 0.922, 22.169], [7.583, 9.873, 16.006], [3.374, 6.086, 20.295], [5.812, 0.917, 23.563], [6.64, 6.542, 17.607], [3.152, 6.155, 22.458], [3.295, 7.864, 18.463], [1.705, 9.657, 23.977], [5.85, 6.357, 19.633], [4.514, 6.158, 23.94], [10.028, 5.956, 16.447], [1.707, 6.154, 23.977], [8.619, 0.972, 18.214], [6.96, 6.17, 23.991], [1.71, 2.656, 23.976], [8.626, 6.077, 20.351], [4.564, 4.414, 21.975], [0.562, 7.907, 23.554], [4.56, 0.912, 21.977], [0.562, 4.407, 23.552], [2.088, 2.499, 18.607], [3.423, 0.841, 18.411], [4.517, 2.666, 23.932], [5.878, 2.755, 19.938], [7.261, 2.69, 18.323], [9.588, 7.776, 19.769], [0.582, 2.818, 19.971], [4.836, 0.965, 19.837], [8.914, 4.13, 18.048], [9.914, 4.457, 19.828], [9.807, 0.921, 21.965], [3.362, 2.584, 20.32], [9.812, 7.916, 21.97], [4.565, 7.906, 21.98], [9.765, 9.67, 23.923], [5.811, 4.417, 23.565], [8.398, 6.17, 22.458], [2.067, 6.739, 16.561], [7.282, 7.918, 22.172], [6.96, 2.668, 23.985], [6.957, 9.668, 23.982], [8.918, 9.681, 20.293], [4.832, 4.503, 19.77], [3.346, 9.633, 20.373], [2.034, 0.907, 22.161], [9.766, 6.165, 23.931], [8.536, 2.747, 20.27], [8.396, 2.671, 22.454], [3.15, 9.658, 22.459], [2.176, 9.586, 16.599], [7.227, 9.834, 17.959], [0.578, 6.144, 19.653], [9.809, 4.419, 21.969], [2.038, 7.906, 22.168], [7.282, 4.424, 22.174], [2.034, 4.406, 22.163], [0.518, 8.447, 18.458], [9.768, 2.667, 23.925], [5.813, 7.914, 23.567], [3.15, 2.658, 22.454], [6.328, 4.45, 15.416], [2.913, 8.094, 11.033], [5.734, 7.632, 13.401], [8.538, 1.363, 15.13], [5.691, 8.382, 17.627], [7.425, 6.383, 15.778], [7.002, 2.968, 13.682], [7.179, 2.609, 16.327], [1.717, 1.81, 16.687], [0.269, 7.936, 16.313], [2.106, 3.572, 14.351], [9.282, 7.5, 13.233], [3.908, 7.889, 16.156], [7.524, 8.25, 14.249], [3.995, 6.864, 12.509], [0.895, 4.248, 17.824], [4.948, 6.088, 16.477], [4.155, 3.628, 9.373]]}, "structure_after_r2SCAN": {"cell_angstrom": [10.5, 10.5, 29.0], "elements": "Si O O O O Si O Si O O O O O O O O Si O O O O Si Si O Si Si Si Si O O O O O O O O O Si O O O Si Si O O O Si O Si Si Si Si O O Si O O O O O O O Si Si O O Si Si O Si O O Hf O O O Hf O O Hf O Hf Hf Hf O O O Hf Hf Hf O O O O O O O O O O O Hf O Hf Hf O O O Hf Hf O Hf O Hf O O O O O Hf Hf O O O O O Hf O O O O Hf Hf O Hf O O O O O O O Hf Hf Eu O O Eu O O O O O Eu Rb O Eu Eu Eu O O Rb", "tags": "111110011001101000000000011101110111111111001001100110110110101100000001212111111121211212121212122122221121111111212222212221112212211122221222111111111111111111", "positions_angstrom": [[1.593, 8.946, 10.85], [6.407, 4.562, 11.411], [8.263, 10.15, 13.143], [1.668, 9.929, 12.152], [4.282, 0.39, 10.158], [8.188, 0.898, 6.658], [1.486, 5.811, 5.009], [5.063, 0.788, 11.564], [0.472, 5.707, 12.089], [5.612, 6.841, 7.006], [10.018, 4.666, 8.269], [8.578, 3.636, 10.181], [1.155, 0.375, 18.853], [2.063, 1.444, 7.629], [8.496, 9.518, 10.418], [3.98, 1.221, 5.681], [5.26, 0.381, 6.251], [0.76, 6.857, 7.325], [5.217, 0.581, 7.852], [10.128, 4.132, 5.762], [8.543, 2.496, 6.985], [6.962, 6.324, 7.804], [1.515, 7.2, 5.919], [6.756, 0.891, 5.846], [4.861, 9.972, 8.96], [1.396, 4.824, 11.106], [9.81, 2.56, 10.421], [8.182, 0.141, 11.628], [9.312, 0.175, 5.684], [2.874, 4.78, 11.668], [8.607, 6.213, 11.08], [9.974, 3.05, 15.392], [3.102, 7.544, 6.132], [2.921, 8.33, 13.813], [4.848, 2.388, 11.814], [4.376, -0.192, 12.648], [6.183, 9.24, 9.483], [1.653, 0.276, 15.602], [1.534, 10.137, 9.682], [10.394, 1.747, 9.094], [6.795, 5.494, 9.193], [5.781, 3.552, 12.576], [1.259, 4.335, 5.723], [4.125, 8.691, 8.267], [1.526, 5.527, 9.615], [7.865, 5.227, 6.939], [2.407, 1.551, 5.999], [0.216, 8.025, 10.918], [9.922, 6.938, 11.874], [0.943, 5.465, 8.146], [9.067, 4.085, 7.018], [7.723, 9.181, 9.021], [6.642, 0.615, 11.343], [0.387, 9.993, 7.548], [2.887, 9.847, 13.206], [2.552, 0.541, 14.258], [1.448, 0.438, 5.303], [9.212, 1.408, 11.384], [4.874, 4.537, 13.502], [7.754, 7.709, 8.237], [10.671, 10.218, 15.3], [8.077, 10.421, 8.003], [7.687, 4.983, 10.506], [10.171, 4.213, 16.472], [0.643, 8.482, 5.366], [5.111, 9.277, 5.927], [0.287, 9.986, 5.925], [4.492, 8.036, 6.81], [2.027, 2.975, 5.265], [0.948, 0.635, 8.55], [1.867, 4.512, 7.226], [0.623, 3.367, 10.964], [8.516, 9.467, 22.068], [6.418, 4.249, 17.864], [4.635, 9.46, 23.555], [6.315, 0.724, 17.985], [9.919, 0.909, 19.513], [3.496, 4.014, 18.015], [6.105, 9.431, 19.705], [2.416, 5.758, 18.022], [8.411, 7.64, 18.019], [4.906, 7.811, 19.522], [0.681, 0.705, 23.166], [2.363, 9.446, 18.293], [7.401, 0.718, 21.785], [7.766, 9.563, 15.961], [3.494, 5.856, 19.901], [5.932, 0.713, 23.179], [6.855, 6.295, 17.523], [3.273, 5.951, 22.074], [3.41, 7.666, 18.125], [1.826, 9.453, 23.593], [5.983, 6.13, 19.452], [4.635, 5.954, 23.556], [10.221, 5.737, 15.973], [1.828, 5.95, 23.593], [8.856, 0.834, 17.817], [7.08, 5.966, 23.607], [1.83, 2.451, 23.592], [8.815, 5.878, 19.979], [4.685, 4.21, 21.591], [0.683, 7.703, 23.17], [4.681, 0.708, 21.594], [0.682, 4.203, 23.169], [2.246, 2.301, 18.306], [3.591, 0.654, 18.061], [4.638, 2.462, 23.548], [5.987, 2.528, 19.656], [7.409, 2.47, 18.112], [9.835, 7.558, 19.394], [0.705, 2.632, 19.594], [4.964, 0.739, 19.511], [9.05, 4.02, 17.717], [10.086, 4.298, 19.469], [9.928, 0.717, 21.582], [3.495, 2.393, 19.981], [9.932, 7.712, 21.586], [4.685, 7.702, 21.596], [9.885, 9.466, 23.54], [5.932, 4.213, 23.181], [8.518, 5.966, 22.074], [2.345, 6.483, 16.114], [7.403, 7.714, 21.789], [7.081, 2.464, 23.601], [7.078, 9.464, 23.598], [8.99, 9.503, 19.808], [4.95, 4.275, 19.452], [3.496, 9.429, 20.002], [2.154, 0.703, 21.778], [9.887, 5.961, 23.547], [8.685, 2.551, 19.907], [8.516, 2.467, 22.07], [3.271, 9.454, 22.076], [2.415, 9.444, 16.265], [7.484, 9.574, 17.971], [0.762, 5.955, 19.242], [9.93, 4.215, 21.585], [2.159, 7.701, 21.784], [7.403, 4.22, 21.79], [2.155, 4.202, 21.779], [0.675, 8.256, 18.022], [9.889, 2.463, 23.542], [5.934, 7.71, 23.183], [3.271, 2.454, 22.071], [6.313, 4.247, 15.343], [2.904, 8.006, 10.905], [5.513, 7.506, 13.829], [8.722, 1.078, 15.121], [5.919, 8.152, 17.533], [7.525, 6.135, 15.638], [6.933, 2.936, 13.478], [7.249, 2.391, 16.138], [1.759, 1.624, 16.453], [0.57, 7.711, 15.661], [2.145, 3.534, 14.32], [9.54, 7.476, 13.332], [4.238, 7.744, 15.837], [7.576, 8.058, 14.316], [3.956, 6.72, 12.464], [1.049, 4.079, 17.465], [5.07, 5.876, 16.53], [4.059, 3.434, 9.289]]}, "run_times": ["melt and quench of 2 cells with the learned potential PET-MAD, 64 runs (162 atoms): 2,958 to 5,435 s each on 4 vCPUs (AMD EPYC, Intel Xeon).", "r²SCAN relaxation in VASP, 127 runs (162 atoms): 1,085 to 6,194 s each on 16 vCPUs (AMD EPYC, Intel Xeon).", "HSE06 single point in VASP, 4 runs (162 atoms): 1,265 to 1,934 s each on 16 vCPUs (AMD EPYC, Intel Xeon)."]}